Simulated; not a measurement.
{"formula": "ZrPt2Zn2", "space_group": "P2_1/m", "property": "orbital make-up of the electronic states", "method": {"name": "r²SCAN, with Löwdin's projections of the states", "program": "our DFT code", "known_error": "In our tests on 61 crystals, our DFT code and VASP agreed within 0.05 eV on a centre and 1 point on a share nine times in ten, but another choice of orbitals often changes a share by 10 to 60% of itself, and typically moves a centre by 0.1 eV, or by 0.3 for an early metal's d and 0.7 for a metal's p."}, "notes": ["Our DFT code projects the states on free atoms' orbitals, made orthogonal by Löwdin's method, and our own script averages over energy, so counts and shares are approximate.", "A shell's centre is the mean energy of the middle 80% of its filled states, over all its element's atoms, and its marks are the means around their 10% and 90% points. Its count includes its share of the bonds, so a formally empty shell has one too.", "In our tests against measurement (in arXiv:1505.05245 and arXiv:2007.11150), r²SCAN put the d states of Zn and Cd 1.6 to 3.2 eV too high.", "Energies are from the Fermi level, and states are counted down to −12 eV, or −17 for Zr 4d and Zn 3d. A shell may have gaps between its marks, so its centre is a mean and needn't be a level. Weight in a distant band can pull a mark far out, and the centre too.", "Densities of states are of both spins, and are converged to about 5%, except beside narrow peaks and in dips. Those at the Fermi level are averaged over about 0.1 eV, so beside a steep edge they take in its tail.", "These states are calculated without spin–orbit coupling, which would split Pt 5d."], "caution": "Some of these results are doubtful; see the notes after them.", "values": {"filled_shells": {"Zr 4d": {"electrons_per_atom": 3.3, "centre_eV": -3.0, "lower_mark_eV": -6.3, "upper_mark_eV": -0.5}, "Pt 5d": {"electrons_per_atom": 9.1, "centre_eV": -3.71, "lower_mark_eV": -5.6, "upper_mark_eV": -2.0}, "Zn 3d": {"electrons_per_atom": 10.0, "centre_eV": -7.63, "lower_mark_eV": -8.1, "upper_mark_eV": -7.0}}, "states_at_the_fermi_level_per_eV_per_atom": 0.33, "mean_states_per_eV_per_atom_in_ranges_from_the_fermi_level": {"−1.5 to 0 eV": 0.4, "−0.3 to 0 eV": 0.34, "0 to 0.3 eV": 0.28, "0 to 1.5 eV": 0.31}, "shares_at_the_fermi_level_percent": {"Zr 4d": 37, "Pt 5d": 18, "Zn 3d": 1, "the rest": 43}, "states_at_the_fermi_level_per_eV_per_atom_of_its_element": {"Zr 4d": 0.62, "Pt 5d": 0.15, "Zn 3d": 0.008}}, "structure": {"cell": {"a": 4.835, "b": 4.675, "c": 7.302, "beta": 106.33}, "sites": [["Zr", "2e", 0.0763, 0.25, 0.3052], ["Pt", "2e", 0.6652, 0.25, 0.4801], ["Pt", "2e", 0.8729, 0.25, 0.8982], ["Zn", "2e", 0.3099, 0.25, 0.7129], ["Zn", "2e", 0.4618, 0.25, 0.082]], "relaxed_in": "r²SCAN", "starting_structure": "a calculated one from the Alexandria database"}, "ground_state": {"method": "r²SCAN", "program": "our DFT code", "energy_above_hull_meV_per_atom": 26, "magnetic_order": "none"}, "notes_on_the_results": {"notes": ["Within 1.5 eV of the Fermi level the density of states, per eV and atom and averaged over about 0.1 eV, is highest (0.66) at the upper end of that range. Within 1.5 eV of the Fermi level it is lowest (0.20) at +1.20 eV.", "The rest of the states lies in shells that aren't named, such as most elements' outer s, or in no orbital, as between the atoms. At the Fermi level it is so large that the named shells are a poor description. Most metals' empty p shells aren't projected on, so their neighbours' counts and shares take in part of that weight."]}, "run_times": {"this_property": ["Our DFT code, r²SCAN single point with density of states (10 atoms, 320 k-points, 1,960-point k-mesh for the density of states): 41 s on 16 vCPUs (AMD EPYC)."]}}